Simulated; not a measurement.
{"formula": "V6AlSb", "space_group": "Pm-3", "property": "Mössbauer parameters", "of": {"nucleus": "121Sb"}, "method": {"name": "r²SCAN", "program": "dft", "known_error": "In our tests its isomer shifts missed 16 measured ones by 0.5 mm/s on average, and its quadrupole couplings missed 83 measured ones of various elements, three of them Sb's, by 10% in the median."}, "notes": ["The parameters are for atoms at rest. Velocities are for the γ ray of 37.13 keV.", "The hyperfine field rests on the calculated magnetic order, leaves out its orbital and dipolar parts, and isn't given as a value. At Sb in Pd₂MnSb it was 15% too large (Phys. Rev. C 13, OSTI 7362589).", "The isomer shift is against InSb, from the density at the nucleus by a straight line that is fitted to the measured shifts of 16 sites. In our tests that line put InSb itself at +0.47 mm/s, and not at zero. How well it ranks similar crystals hasn't been tested.", "The values leave out spin–orbit coupling."], "caution": "The crystal's structure or ground state is in some doubt; see the notes after the results.", "values": {"sites": {"Sb": {"isomer_shift_mm_per_s": 3.27, "quadrupole_coupling_mm_per_s": 0, "contact_hyperfine_field_T": null}}}, "structure": {"cell": {"a": 4.851}, "sites": [["V", "6f", 0.236, 0, 0.5], ["Al", "1a", 0, 0, 0], ["Sb", "1b", 0.5, 0.5, 0.5]], "relaxed_in": "r²SCAN", "starting_structure": "a calculated one from the Materials Project"}, "ground_state": {"method": "r²SCAN", "program": "dft", "energy_above_hull_meV_per_atom": 62, "magnetic_order": "ferromagnetic"}, "notes_on_the_results": {"notes": ["At Sb the calculation gives a contact hyperfine field of −7.1 T, counted as positive along the crystal's net spin moment.", "By Löwdin's projections, Sb's valence shell holds 1.45 s and 3.81 p electrons. These counts move charge from anions to cations, so they compare only between sites with like neighbours, and to about 0.03 electron. In a few test crystals an s electron was worth about −19 mm/s of shift, and a p electron +1.", "The remaining notes are on the crystal's structure and ground state.", "DFT often gives a metal weak moments that the real one lacks, so this one's may not be real."]}, "run_times": {"this_property": ["r²SCAN single point with electric field gradients, 2 runs (8 atoms, spin-polarised): 23 s (13×13×13 k-mesh) and 34 s (3,456 k-points) on 16 vCPUs (AMD EPYC).", "r²SCAN single point (8 atoms, 864 k-points, spin-polarised): 36 s on 4 vCPUs (AMD EPYC).", "Together these used 18 vCPU-minutes."]}}